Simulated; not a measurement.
{"formula": "Ba6TeS5", "space_group": "C2/m", "property": "electric field gradients and quadrupole couplings", "method": {"name": "r²SCAN+rVV10", "program": "dft", "known_error": "In our tests on 74 crystals, 83 quadrupole couplings of various elements lay typically 10% from the measured ones, and within 25% four times in five, though small ones can be far off."}, "notes": ["The gradients are for atoms at rest. Vzz is the tensor's principal value of largest size. A coupling is the size of eQVzz/h, for the isotope's tabulated quadrupole moment Q (Stone, IAEA, INDC(NDS)-0833, 2021). A site's number counts its element's sites in the structure's order.", "Spin–orbit coupling is left out, which can move the gradients at and beside Te. In our tests it moved some heavy elements' by next to nothing, and Bi's in Bi₂Se₃ by over half.", "The remaining notes are on the crystal's structure and ground state.", "The gap in r²SCAN+rVV10 is typically 20 to 30% too narrow, by our tests.", "With spin–orbit coupling a gap in r²SCAN+rVV10 is usually too narrow, so it needn't be nearer the real one than the gap without."], "caution": "Some of these results are doubtful; see the notes after them.", "structure": {"cell": {"a": 7.965, "b": 13.789, "c": 7.955, "beta": 109.55}, "sites": [["Ba", "4i", 0.2614, 0, 0.7402], ["Ba", "8j", 0.2397, 0.3255, 0.7443], ["Te", "2a", 0, 0, 0], ["S", "2d", 0, 0.5, 0.5], ["S", "4g", 0, 0.333, 0], ["S", "4h", 0, 0.1642, 0.5]], "relaxed_in": "r²SCAN+rVV10", "starting_structure": "a calculated one from the Alexandria database"}, "values": {"sites": {"Ba1": {"Vzz_1e21_V_per_m2": -2.99, "asymmetry": 0.33, "isotope": "137Ba", "quadrupole_coupling_size_MHz": 17.1, "highest_NQR_line_MHz": 8.7}, "Ba2": {"Vzz_1e21_V_per_m2": -2.98, "asymmetry": 0.16, "isotope": "137Ba", "quadrupole_coupling_size_MHz": 17.0, "highest_NQR_line_MHz": 8.54}, "Te": {"Vzz_1e21_V_per_m2": -0.39, "asymmetry": 0.34}, "S1": {"Vzz_1e21_V_per_m2": -1.4, "asymmetry": 0.81, "Vzz_axis": "towards a neighbouring Ba", "isotope": "33S", "quadrupole_coupling_size_MHz": 2.35, "highest_NQR_line_MHz": 1.3}, "S2": {"Vzz_1e21_V_per_m2": 0.48, "asymmetry": 0.08, "Vzz_axis": "at 52° to its shortest bond (to Ba)", "isotope": "33S", "quadrupole_coupling_size_MHz": 0.808, "highest_NQR_line_MHz": 0.404}, "S3": {"Vzz_1e21_V_per_m2": 0.91, "asymmetry": 0.05, "Vzz_axis": "at 79° to its shortest bond (to Ba)", "isotope": "33S", "quadrupole_coupling_size_MHz": 1.52, "highest_NQR_line_MHz": 0.761}}}, "ground_state": {"method": "r²SCAN+rVV10", "program": "dft", "energy_above_hull_meV_per_atom": 27, "magnetic_order": "none"}, "notes_on_the_results": {"notes": ["By Löwdin's projections, S1's p orbital along the axis of Vzz holds 1.62 electrons, and the two across it 1.62 each on average; S2's p orbital along the axis of Vzz holds 1.61 electrons, and the two across it 1.62 each on average; S3's p orbital along the axis of Vzz holds 1.61 electrons, and the two across it 1.62 each on average. These counts move charge from anions to cations, so they compare only between sites with like neighbours, and to about 0.03 electron. In our tests an imbalance of under 0.2 electron followed the gradient poorly.", "Where the asymmetry is near 1, Vzz's sign and axis say little."]}, "run_times": {"this_property": ["r²SCAN+rVV10 single point with electric field gradients (12 atoms, 96 k-points): 12 s on 16 vCPUs (AMD EPYC).", "r²SCAN+rVV10 single point (12 atoms, 96 k-points): 13 s on 16 vCPUs (AMD EPYC).", "Together these used 6.7 vCPU-minutes."]}}